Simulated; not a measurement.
{"formula": "TlBa2Cu2AmO7", "space_group": "Pmm2", "property": "orbital make-up of the electronic states", "method": {"name": "r²SCAN+U (U = 3 eV on Cu), with Löwdin's projections of the states", "program": "our DFT code", "known_error": "In our tests on eleven compounds of Cr to Ni, VASP's U, which acts on other orbitals than our DFT code's, gave the d states 1 to 9 points more of the valence edge, in one made the lowest empty state another band's, and moved the d states' centre up by up to 0.4 eV and the anion's p down by up to 0.6 in the five where those were compared, while another choice of orbitals often changes a share by 10 to 60% of itself."}, "notes": ["Our DFT code projects the states on free atoms' orbitals, made orthogonal by Löwdin's method, and our own script averages over energy, so counts and shares are approximate.", "A shell's centre is the mean energy of the middle 80% of its filled states, over all its element's atoms, and its marks are the means around their 10% and 90% points. Its count includes its share of the bonds, so a formally empty shell has one too.", "What a shell has below the lowest energy that is counted, as in the 2s bands of N, O and F, is left out, so its count can be short.", "Energies are from the Fermi level, and states are counted down to −12 eV, or −17 for Tl 6s and Ba 5p. A shell may have gaps between its marks, so its centre is a mean and needn't be a level. Weight in a distant band can pull a mark far out, and the centre too.", "The U lowers the filled states of the shell that it acts on and raises the empty ones, so these figures depend on its size.", "In reality the 5f states of Am are much changed by spin–orbit coupling and by correlation, which are left out, so their figures are only a rough guide.", "Densities of states are of both spins, and are converged to about 5%, except beside narrow peaks and in dips. Those at the Fermi level are averaged over about 0.1 eV, so beside a steep edge they take in its tail.", "The rest of the states lies in shells that aren't named, such as most elements' outer s, or in no orbital, as between the atoms. Most metals' empty p shells aren't projected on, so their neighbours' counts and shares take in part of that weight.", "The empty d shell of Ba is projected on for the shares, and not for the counts.", "The d shells of Ba and Am are wide enough to take in part of the neighbours' states, so their weight in the filled states and at the Fermi level can be too high.", "These states are calculated without spin–orbit coupling, which would split Ba 5p and Tl 6p.", "The remaining notes are on the crystal's structure and ground state.", "Nearly all the compounds of Am from which the hull is built are copies of like elements' compounds, so a missing competing phase is likelier than usual.", "A partly filled 5f shell has several states in r²SCAN, and a calculation can end in one that is up to 0.1 eV per atom above the lowest, with another gap and another ranking of the magnetic orders. In our tests against measurement, r²SCAN bound trivalent americium too weakly, by about 0.8 eV for each Am atom, and tetravalent by 0.4. So it can make americium divalent where it really isn't.", "The ground state's moments on americium are the spins alone, without the orbital moments that spin–orbit coupling brings. In trivalent americium, the usual kind, the orbital moment cancels the spin, so americium may really have no moment.", "r²SCAN puts the filled 5f levels of americium too high and the empty ones too low, which can close a gap.", "r²SCAN+U can choose the wrong magnetic order, or give one to a crystal that really has none."], "caution": "The crystal's structure or ground state is in some doubt; see the notes after the results.", "structure": {"cell": {"a": 3.89, "b": 12.555, "c": 3.914}, "sites": [["Tl", "1a", 0, 0, 0], ["Ba", "2h", 0.5, 0.2065, 0.4403], ["Cu", "2g", 0, 0.3681, 0.9405], ["Am", "1d", 0.5, 0.5, 0.4409], ["O", "1c", 0.5, 0, 0.3296], ["O", "2g", 0, 0.166, 0.9233], ["O", "2g", 0, 0.3822, 0.4405], ["O", "2h", 0.5, 0.3827, 0.9418]], "relaxed_in": "r²SCAN+U (U = 3 eV on Cu)", "starting_structure": "a guess, made by putting other elements into another crystal's structure, with its cell estimated from like compounds, by learned potentials and a fit to DFT's volumes"}, "values": {"filled_shells": {"Tl 6s": {"electrons_per_atom": 0.9, "centre_eV": -6.29, "lower_mark_eV": -6.8, "upper_mark_eV": -5.0}, "Tl 6p": {"electrons_per_atom": 0.8, "centre_eV": -3.37, "lower_mark_eV": -5.4, "upper_mark_eV": -2.4}, "Ba 5p": {"electrons_per_atom": 5.9, "centre_eV": -11.93, "lower_mark_eV": -12.4, "upper_mark_eV": -10.6}, "Cu 3d": {"electrons_per_atom": 9.3, "centre_eV": -4.7, "lower_mark_eV": -6.4, "upper_mark_eV": -2.6}, "Am 6d": {"electrons_per_atom": 1.2, "centre_eV": -4.63, "lower_mark_eV": -6.9, "upper_mark_eV": -2.7}, "Am 5f": {"electrons_per_atom": 6.2, "centre_eV": -0.8, "lower_mark_eV": -2.7, "upper_mark_eV": -0.2}, "O 2p": {"electrons_per_atom": 5.0, "centre_eV": -3.31, "lower_mark_eV": -6.2, "upper_mark_eV": -1.8}}, "states_at_the_fermi_level_per_eV_per_atom": 0.11, "mean_states_per_eV_per_atom_in_ranges_from_the_fermi_level": {"−1.5 to 0 eV": 0.33, "−0.3 to 0 eV": 0.67, "0 to 0.3 eV": 0.087, "0 to 1.5 eV": 0.19}, "shares_at_the_fermi_level_percent": {"Am 5f": 72, "O 2p": 15, "Cu 3d": 10, "the rest": 3}, "states_at_the_fermi_level_per_eV_per_atom_of_its_element": {"Tl 6s": 0.001, "Tl 6p": 0.0, "Ba 5d": 0.001, "Cu 3d": 0.07, "Am 6d": 0.004, "Am 5f": 1.0, "O 2p": 0.03}}, "ground_state": {"method": "r²SCAN+U", "program": "our DFT code", "energy_above_hull_meV_per_atom": 30, "magnetic_order": "antiferromagnetic"}, "notes_on_the_results": {"notes": ["Within 1.5 eV of the Fermi level the density of states, per eV and atom and averaged over about 0.1 eV, is highest (1.04) at −0.95 eV. It stays above half of that from −1.08 to −0.83 eV. Within 1.5 eV of the Fermi level it is lowest (0.011) at −0.65 eV.", "The remaining notes are on the crystal's structure and ground state.", "The electrons with a U may settle in several states, and this is the lowest that a search found in this cell.", "The crystal comes out as a metal with its U, which suits insulators: a U favours moments, and an order of charges or orbitals that would open a gap can be missed.", "Spin–orbit coupling takes the ground state's density of states at the Fermi level from 0.11 to 0.37 per eV per atom."]}, "run_times": {"this_property": ["Our DFT code, r²SCAN+U single point with density of states, 2 runs (26 atoms, 7×7×7 k-mesh, 12×12×12 k-mesh for the density of states, spin-polarised): 25 to 28 min each on 16 vCPUs (Intel Xeon).", "Of these, the runs added for the analysis of the shells (methods run: r²SCAN+U) used 6.6 vCPU-hours.", "Of these, the runs added for the analysis of the Fermi level (methods run: r²SCAN+U) used 7.6 vCPU-hours.", "A calculation may also rest on runs that weren't added for it."]}}